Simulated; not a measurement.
{"material": "amorphous SiO₂/largely crystalline HfO₂ with an oxide layer of 75% Sr and 25% La", "family": "dipole layers between amorphous silica and largely crystalline hafnia", "design": {"dopant": "La", "codopant": "Sr", "share": 75}, "added_cations_1e14_per_cm2": {"La": 1.81, "Sr": 5.44}, "method": "Learned potentials made this structure. NEP89 quenched the two films, and PET-MAD relaxed them, and then, with every mass set to 25 u, melted the middle of the stack at 5000 K, held it at 3200 K for 4.5 ps, cooled it to 1400 K in 9 ps and then to 100 K, and relaxed it. r²SCAN at 500 eV (PAW, Γ point, dipole correction) then relaxed it for up to 12 steps, towards 0.12 eV/Å. Atoms tagged 0 stayed where the potentials put them, and those tagged 2 moved as one body. The undoped stacks' and crystalline oxides' values were calculated beforehand in the DFT code, with the same PAW files. A threshold shift is the vacuum step of a blank, which is the same stack with a layer of HfO₂, less this stack's.", "check_against_measurements": "This method missed its check: for six elements, differences between mean shifts were 0.32 V off, where 0.25 was allowed and predicting no change gives 0.44. That supports a large change's direction, and not its size. The other quantities are unchecked. Measured with Sr alone, in other stacks: the most negative of five caps of unknown dose (Kirsch et al., Applied Physics Letters, 2008), whose shifts were 0.25 to 0.6 V in size (Sivasubramani et al., VLSI Symposium 2007).", "limits": "There is no silicon channel, gate metal or fixed charge, and the layer was put at the interface by hand. The potentials have no explicit long-range electrostatics. PET-MAD's energies favour large dipoles more than r²SCAN's do, so it probably exaggerates differences between layers. The slab's free faces can set its gap. The melt's height is fixed by an assumed volume for each oxide, which the added thickness mostly repeats.", "note": "This is one small glass. Its step scatters from glass to glass by 0.6 to 1.2 V, depending on the layer, so only the mean of many is a prediction. A state's shares are as the DFT code divides it among the atoms, and another division would give other shares.", "zero_of_the_shifts": "The blank only adds HfO₂ to HfO₂, which should shift nothing, yet its vacuum step lies 0.26 ± 0.05 V from that of the stack with no layer, for an unknown cause. So the zero of these shifts is unsure by about that much, and those from the blank were mostly more negative than the measured ones.", "threshold_shift_of_all_cells_V": {"mean": -1.017, "standard_error": 0.077, "cells": 128, "mean_from_the_stack_with_no_layer": -0.752}, "r2SCAN": {"vacuum_step_hafnia_less_silica_eV": -0.0, "slab_gap_eV": 3.895, "highest_filled_state_shares": {"O": 0.95, "Si": 0.0, "Hf": 0.05, "Sr": 0.0, "La": 0.0}, "lowest_empty_state_shares": {"O": 0.7, "Si": 0.17, "Hf": 0.02, "Sr": 0.11, "La": 0.01}, "threshold_shift_V": -1.382, "largest_force_left_eV_per_angstrom": 0.056, "dopants": {"La": {"effective_coordination_number": 6.56, "oxygen_bond_angstrom": 2.495, "share_of_its_oxygens_on_Si": 0.21, "share_of_its_oxygens_on_Hf": 0.79}, "Sr": {"effective_coordination_number": 4.83, "oxygen_bond_angstrom": 2.479, "share_of_its_oxygens_on_Si": 0.45, "share_of_its_oxygens_on_Hf": 0.59}}, "Si_O_Si_bridges": 44, "oxygens_on_one_Si": 8, "O_O_bonds": 0}, "structure_from_the_learned_potentials": {"cell_angstrom": [10.5, 10.5, 29.0], "elements": "O O O O O O O O Si O Si O O O Si O Si O O Si O Si O O Si Si Si O O O Si O O O Si O Si O O O Si O O O O O O O O Si Si Si Si O Si O O O O Si O O Si O Si O Si O O O Si Si Hf O O Hf Hf O O O O Hf O O O O O Hf O Hf O O O O Hf O O Hf O Hf O Hf O O O O O O Hf O O O O Hf Hf Hf O Hf O O Hf O O O Hf O Hf O O O Hf Hf O O Hf O Hf O O O Hf O Hf O O O Sr Sr O Sr O O La O Sr La O O O Sr Sr", "tags": "00101010110110110010100000011110010101010110100010100010111100111010101121212222121221211112112121121212221122221211212211212212212211211112121111111111111111111", "positions_angstrom": [[5.346, 7.885, 5.359], [6.791, 5.822, 5.76], [5.934, 3.546, 11.603], [0.037, 2.566, 6.575], [3.865, 6.649, 12.076], [3.437, 4.273, 7.994], [8.86, 5.754, 12.357], [1.665, 0.792, 5.606], [3.877, 8.017, 11.294], [8.902, 10.445, 14.672], [1.586, 2.216, 6.369], [6.979, 4.604, 9.445], [9.606, 10.33, 12.316], [2.336, 8.826, 7.105], [7.74, 0.755, 9.399], [2.482, 3.057, 12.619], [7.77, 0.373, 6.207], [4.191, 5.452, 5.735], [4.481, 2.779, 9.504], [1.474, 7.513, 7.582], [0.01, 1.192, 16.335], [8.383, 5.905, 6.029], [7.542, 0.557, 7.803], [5.347, 9.317, 7.555], [9.937, 8.491, 5.819], [5.214, 8.133, 8.67], [2.143, 9.734, 5.744], [0.249, 4.03, 11.912], [0.961, 9.506, 14.24], [3.956, 8.136, 9.655], [10.297, 0.242, 10.912], [5.153, 6.782, 7.754], [8.458, 3.424, 7.894], [0.86, 1.398, 11.303], [2.932, 2.97, 8.809], [0.266, 9.331, 10.242], [5.375, 6.476, 6.157], [7.448, 7.979, 12.156], [8.534, 5.994, 7.654], [2.329, 8.583, 11.499], [9.028, 3.075, 6.396], [6.967, 2.06, 9.845], [9.661, 5.085, 9.834], [8.937, 9.77, 5.908], [0.488, 6.762, 11.388], [9.098, 7.178, 5.282], [3.725, 9.862, 5.303], [1.899, 6.135, 6.802], [7.222, 10.211, 10.584], [8.52, 4.809, 8.764], [9.94, 9.596, 13.776], [2.922, 4.879, 6.563], [5.168, 9.394, 5.926], [10.449, 7.977, 7.273], [8.978, 1.234, 15.721], [0.84, 8.941, 5.04], [6.5, 8.002, 9.656], [9.307, 0.907, 9.815], [7.694, 1.078, 16.621], [10.056, 5.401, 11.355], [6.382, 10.398, 5.494], [2.355, 1.893, 7.755], [1.148, 8.014, 10.526], [1.864, 3.342, 9.943], [5.999, 3.353, 10.023], [8.192, 1.866, 5.699], [1.441, 2.924, 11.449], [2.261, 3.598, 5.771], [1.553, 7.278, 9.166], [8.988, 4.465, 5.544], [8.236, 7.022, 13.223], [6.599, 8.794, 11.069], [3.938, 2.472, 23.535], [3.134, 7.209, 15.517], [2.649, 4.226, 23.905], [8.15, 5.929, 19.781], [1.273, 4.224, 22.435], [0.15, 9.475, 22.139], [7.93, 5.968, 21.945], [7.925, 9.47, 21.944], [7.169, 0.748, 20.149], [3.935, 9.472, 23.536], [6.726, 7.642, 20.359], [5.404, 5.974, 22.137], [5.089, 7.723, 23.956], [6.698, 4.282, 20.332], [2.676, 9.473, 21.953], [7.989, 2.644, 19.835], [4.068, 7.738, 20.178], [2.748, 5.566, 16.422], [9.625, 2.334, 18.744], [7.894, 7.721, 23.897], [9.224, 7.574, 19.827], [4.317, 2.722, 18.004], [1.272, 7.726, 22.437], [9.311, 5.396, 17.948], [2.644, 0.723, 23.907], [2.916, 9.468, 19.712], [1.563, 7.729, 20.171], [3.94, 5.972, 23.533], [4.04, 0.701, 19.789], [6.524, 4.224, 22.43], [1.72, 9.716, 18.008], [10.335, 7.725, 23.96], [5.091, 4.223, 23.958], [2.646, 7.726, 23.908], [6.733, 6.034, 18.294], [6.968, 3.081, 18.165], [9.183, 9.472, 23.528], [2.68, 5.976, 21.952], [0.153, 2.475, 22.139], [5.399, 9.475, 22.14], [5.422, 4.62, 16.545], [9.185, 2.474, 23.529], [8.112, 9.277, 19.836], [4.669, 2.819, 15.869], [5.086, 0.724, 23.96], [5.415, 4.375, 18.62], [7.893, 0.726, 23.893], [10.333, 0.724, 23.957], [2.785, 6.051, 19.864], [9.277, 4.285, 20.266], [7.896, 4.226, 23.906], [1.488, 0.751, 20.217], [6.516, 0.725, 22.428], [7.927, 2.482, 21.945], [0.472, 0.815, 18.33], [0.156, 5.976, 22.144], [10.338, 4.222, 23.959], [9.578, 9.995, 18.75], [1.27, 0.724, 22.435], [9.185, 5.972, 23.531], [4.519, 0.855, 15.897], [1.584, 5.669, 18.16], [6.519, 7.724, 22.427], [4.09, 6.09, 18.2], [5.452, 7.659, 18.723], [6.92, 9.034, 18.257], [4.261, 9.145, 18.042], [2.678, 2.471, 21.953], [0.189, 4.13, 18.805], [5.401, 2.475, 22.14], [3.003, 2.432, 19.761], [1.474, 4.302, 20.348], [6.012, 3.152, 14.474], [3.13, 3.867, 15.284], [1.539, 7.14, 13.723], [0.895, 3.166, 14.641], [7.486, 6.354, 14.447], [0.134, 7.724, 17.989], [5.112, 9.026, 11.73], [1.012, 5.448, 15.438], [7.658, 4.642, 16.058], [8.935, 2.639, 14.826], [2.953, 9.601, 15.916], [5.813, 0.59, 17.914], [9.49, 7.995, 13.69], [3.97, 4.242, 20.06], [1.625, 2.634, 18.256], [4.436, 4.557, 13.018], [7.324, 2.016, 12.932]]}, "structure_after_r2SCAN": {"cell_angstrom": [10.5, 10.5, 29.0], "elements": "O O O O O O O O Si O Si O O O Si O Si O O Si O Si O O Si Si Si O O O Si O O O Si O Si O O O Si O O O O O O O O Si Si Si Si O Si O O O O Si O O Si O Si O Si O O O Si Si Hf O O Hf Hf O O O O Hf O O O O O Hf O Hf O O O O Hf O O Hf O Hf O Hf O O O O O O Hf O O O O Hf Hf Hf O Hf O O Hf O O O Hf O Hf O O O Hf Hf O O Hf O Hf O O O Hf O Hf O O O Sr Sr O Sr O O La O Sr La O O O Sr Sr", "tags": "00101010110110110010100000011110010101010110100010100010111100111010101121212222121221211112112121121212221122221211212211212212212211211112121111111111111111111", "positions_angstrom": [[5.346, 7.885, 5.359], [6.791, 5.822, 5.76], [5.891, 3.571, 11.602], [0.037, 2.566, 6.575], [3.814, 6.764, 12.095], [3.437, 4.273, 7.994], [8.931, 5.885, 12.453], [1.665, 0.792, 5.606], [3.86, 8.106, 11.277], [8.824, 10.736, 14.69], [1.586, 2.216, 6.369], [6.97, 4.601, 9.43], [9.508, 10.522, 12.318], [2.336, 8.826, 7.105], [7.748, 0.786, 9.394], [2.427, 3.089, 12.645], [7.77, 0.373, 6.207], [4.191, 5.452, 5.735], [4.472, 2.773, 9.494], [1.474, 7.513, 7.582], [-0.074, 1.505, 16.379], [8.383, 5.905, 6.029], [7.542, 0.557, 7.803], [5.347, 9.317, 7.555], [9.937, 8.491, 5.819], [5.214, 8.133, 8.67], [2.143, 9.734, 5.744], [0.212, 4.053, 11.881], [0.876, 9.805, 14.258], [3.944, 8.158, 9.633], [10.254, 0.302, 10.911], [5.153, 6.782, 7.754], [8.458, 3.424, 7.894], [0.879, 1.41, 11.252], [2.932, 2.97, 8.809], [0.171, 9.336, 10.313], [5.375, 6.476, 6.157], [7.455, 8.029, 12.12], [8.534, 5.994, 7.654], [2.322, 8.702, 11.45], [9.028, 3.075, 6.396], [6.949, 2.073, 9.827], [9.602, 5.17, 9.874], [8.937, 9.77, 5.908], [0.543, 6.788, 11.411], [9.098, 7.178, 5.282], [3.725, 9.862, 5.303], [1.899, 6.135, 6.802], [7.25, 10.206, 10.521], [8.52, 4.809, 8.764], [9.854, 9.858, 13.8], [2.922, 4.879, 6.563], [5.168, 9.394, 5.926], [10.449, 7.977, 7.273], [8.906, 1.54, 15.755], [0.84, 8.941, 5.04], [6.49, 7.988, 9.651], [9.321, 0.957, 9.761], [7.601, 1.428, 16.631], [10.058, 5.464, 11.392], [6.382, 10.398, 5.494], [2.355, 1.893, 7.755], [1.13, 8.061, 10.538], [1.875, 3.367, 9.947], [5.986, 3.356, 10.028], [8.192, 1.866, 5.699], [1.414, 2.943, 11.452], [2.261, 3.598, 5.771], [1.532, 7.325, 9.17], [8.988, 4.465, 5.544], [8.263, 7.182, 13.255], [6.602, 8.826, 11.038], [3.795, 2.944, 23.594], [2.982, 7.609, 15.63], [2.506, 4.697, 23.964], [8.01, 6.387, 19.846], [1.13, 4.696, 22.494], [0.007, 9.946, 22.197], [7.787, 6.439, 22.003], [7.782, 9.941, 22.003], [7.044, 1.207, 20.19], [3.792, 9.944, 23.594], [6.587, 8.099, 20.414], [5.26, 6.445, 22.196], [4.946, 8.194, 24.015], [6.56, 4.733, 20.374], [2.533, 9.944, 22.011], [7.856, 3.101, 19.888], [3.936, 8.193, 20.245], [2.652, 5.94, 16.483], [9.479, 2.784, 18.779], [7.751, 8.192, 23.955], [9.079, 8.026, 19.883], [4.168, 3.168, 18.075], [1.129, 8.197, 22.496], [9.164, 5.821, 17.986], [2.501, 1.194, 23.966], [2.796, 9.924, 19.787], [1.427, 8.19, 20.22], [3.797, 6.444, 23.592], [3.899, 1.167, 19.869], [6.381, 4.695, 22.489], [1.591, 10.164, 18.092], [10.192, 8.196, 24.019], [4.948, 4.694, 24.016], [2.503, 8.197, 23.967], [6.592, 6.473, 18.35], [6.81, 3.49, 18.208], [9.04, 9.944, 23.587], [2.537, 6.448, 22.01], [0.01, 2.946, 22.198], [5.256, 9.946, 22.199], [5.245, 5.068, 16.606], [9.042, 2.945, 23.587], [7.971, 9.734, 19.903], [4.546, 3.241, 15.958], [4.943, 1.195, 24.018], [5.264, 4.823, 18.696], [7.75, 1.197, 23.952], [10.19, 1.195, 24.016], [2.641, 6.508, 19.928], [9.142, 4.741, 20.317], [7.753, 4.697, 23.964], [1.346, 1.236, 20.276], [6.373, 1.196, 22.486], [7.784, 2.953, 22.004], [0.342, 1.258, 18.413], [0.013, 6.447, 22.203], [10.195, 4.693, 24.018], [9.447, 10.453, 18.838], [1.127, 1.196, 22.494], [9.042, 6.443, 23.59], [4.379, 1.279, 15.962], [1.457, 6.106, 18.194], [6.376, 8.196, 22.486], [3.957, 6.531, 18.275], [5.318, 8.107, 18.783], [6.795, 9.476, 18.315], [4.131, 9.605, 18.114], [2.535, 2.942, 22.012], [0.052, 4.578, 18.856], [5.258, 2.946, 22.198], [2.854, 2.892, 19.831], [1.332, 4.762, 20.398], [5.922, 3.519, 14.574], [3.043, 4.243, 15.257], [1.492, 7.448, 13.783], [0.821, 3.458, 14.685], [7.48, 6.596, 14.489], [0.02, 8.19, 18.089], [5.115, 9.095, 11.68], [0.953, 5.761, 15.446], [7.536, 4.978, 16.176], [8.873, 2.929, 14.846], [2.808, 10.025, 15.996], [5.681, 1.02, 17.988], [9.451, 8.24, 13.7], [3.83, 4.703, 20.13], [1.485, 3.091, 18.295], [4.332, 4.643, 12.956], [7.188, 2.189, 13.163]]}, "run_times": ["melt and quench of 2 cells with the learned potential PET-MAD, 64 runs (161 atoms): 2,054 to 5,359 s each on 4 vCPUs (AMD EPYC, Intel Xeon).", "r²SCAN relaxation, 128 runs (161 atoms): 134 to 1,491 s each on 16 vCPUs (AMD EPYC, Intel Xeon).", "HSE06 single point, 4 runs (161 atoms): 350 to 534 s each on 16 vCPUs (AMD EPYC)."]}